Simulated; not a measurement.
{"formula": "Ca4GdO(BO3)3", "space_group": "Cm", "property": "relaxed structure and ground state", "method": {"name": "r²SCAN+D3", "program": "dft", "in_general": "The crystal is relaxed with density functional theory in a plane-wave PAW code, using r²SCAN+D3, with spin. That is r²SCAN, a meta-GGA functional, with the D3(BJ) correction for dispersion forces. DFT starts from a learned potential's guess (PET-MAD or PET-OMat) where that lies near the starting structure, and from the starting structure too where the guess goes far. A few collinear magnetic orders are tried wherever a moment survives, and the relaxation keeps the starting symmetry unless such an order lowers it. All this is at 0 K, for perfectly ordered crystals, without zero-point energy, spin–orbit coupling or a Hubbard U. D3 adds an attraction between pairs of atoms, whose strength goes by their elements and their numbers of neighbours. It is used with Becke–Johnson damping and without its three-body term. D4 has one, but its pair terms differ too, since they depend on charges and have other fitted numbers. In the binding between layers, chains or molecules, that difference outweighed the triples in about half of 38 crystals that we compared. For some elements the pairs' strength can change abruptly with the number of neighbours, which put steps of up to 75 meV per atom in the energies of their measured crystals as we scaled the cells. Such steps turned up with Cr, Mn, Fe, Co, Ni, Ge, Mo, Tc, Ru, Pd, In, Sn, W, Re, Tl and Pb, though seldom with some of them."}, "structure": {"cell": {"a": 8.051, "b": 15.937, "c": 3.538, "beta": 101.27}, "sites": [["Ca", "4b", 0, 0.1126, 0], ["Ca", "4b", 0.123, 0.3171, 0.3285], ["Gd", "2a", 0.3591, 0, 0.6717], ["B", "2a", 0.7341, 0, 0.3729], ["B", "4b", 0.3102, 0.1942, 0.7558], ["O", "2a", 0.1848, 0, 0.0913], ["O", "2a", 0.5597, 0, 0.2746], ["O", "4b", 0.1526, 0.1716, 0.5578], ["O", "4b", 0.3203, 0.4251, 0.4218], ["O", "4b", 0.3291, 0.2687, 0.9538], ["O", "4b", 0.4485, 0.1427, 0.7516]], "relaxed_in": "r²SCAN+D3", "starting_structure": "a measured one from the Crystallography Open Database", "before_relaxation": {"space_group": "Cm", "cell": {"a": 8.078, "b": 15.981, "c": 3.552, "beta": 101.26}, "sites": [["Ca", "4b", 0, 0.1127, 0], ["Ca", "4b", 0.1203, 0.3184, 0.3258], ["Gd", "2a", 0.3585, 0, 0.6737], ["B", "2a", 0.7347, 0, 0.3748], ["B", "4b", 0.3076, 0.1944, 0.7556], ["O", "2a", 0.1844, 0, 0.0949], ["O", "2a", 0.5609, 0, 0.2824], ["O", "4b", 0.151, 0.1724, 0.5591], ["O", "4b", 0.3196, 0.4254, 0.4227], ["O", "4b", 0.3275, 0.2684, 0.951], ["O", "4b", 0.4447, 0.143, 0.7518]]}}, "values": {"volume_Å3_per_atom": 12.37, "density_g_per_cm3": 3.8, "formation_energy_eV_per_atom": -3.256, "band_gap_eV": 5.01, "least_direct_gap_eV": 5.01, "magnetic_order": "antiferromagnetic", "net_spin_moment_μB_per_formula_unit": 0.0, "largest_atomic_spin_moment_μB": 6.84}, "measured": ["Measured at an unlisted temperature: a = 8.078 Å, b = 15.981 Å, c = 3.552 Å and β = 101.26° (Mougel et al., Journal of Materials Chemistry, 1998; COD 7209446). The relaxed volume is 1.0% smaller. In the measured cell, the relaxed fractional coordinates put every atom within 0.03 Å of its measured place."], "notes_on_the_results": {"notes": ["Relaxed Ca₄GdO(BO₃)₃: space group Cm, 18 atoms in the primitive cell, 12.37 Å³ per atom, 3.80 g/cm³", "Neighbours: Ca1 has 6 O at 2.31 to 2.37 Å [CaO₆ octahedron, angles 80 to 101°]. Ca2 has 7 O at 2.32 to 2.83 Å [1 more O at 2.96 Å]. Gd has 6 O at 2.23 to 2.41 Å [GdO₆ octahedron, angles 76 to 104°; 2 more O at 3.19 Å]. B1 and B2 have 3 O at 1.37 to 1.39 Å. O1 has 2 Gd at 2.23 and 2.25 Å and 2 Ca at 2.31 Å. O2 has 1 B at 1.38 Å and 2 Gd at 2.34 and 2.41 Å. O3 and O4 have 1 B at 1.37 Å and 3 Ca at 2.31 to 2.45 Å. O5 has 1 B at 1.37 Å and 4 Ca at 2.33 to 2.83 Å. O6 has 1 B at 1.39 Å, 2 Ca at 2.33 Å and 1 Gd at 2.38 Å. The shortest Ca–B distance is 2.74 Å, Ca–Ca 3.54 Å, Gd–Gd 3.54 Å and Ca–Gd 3.77 Å.", "Formation energy: −3.256 eV per atom, from fcc Ca (space group Fm-3m), ferromagnetic hcp Gd (space group P6_3/mmc), α-rhombohedral B (space group R-3m) and O₂ molecules.", "Magnetism: antiferromagnetic, with no net moment. Spins are opposed in all of the Gd–Gd pairs at 3.54 Å. The moments within atomic spheres, whose radii are about 0.4 of each atom's shortest bond and so grow with it, are Gd ±6.84 μB.", "This is the lowest state found from seven collinear starts. On the structure relaxed from parallel spins, rougher runs with fewer k-points give the states these energies in meV per Gd, by the share of Gd–Gd pairs that are opposed: this order (all at 3.54 Å, none at 8.05 Å and all at 8.93 Å), −2.1; all at 3.54 Å, all at 8.05 Å and half at 8.93 Å, −2.1; all at 3.54 Å, none at 8.05 Å and none at 8.93 Å, −2.1; half at 3.54 Å, all at 8.05 Å and half at 8.93 Å, −1.0; parallel, 0. With the full k-points, and relaxed only where that promised a gain, this state lies 2.1 meV per Gd below parallel spins. Relaxing this order promised next to no gain, so its structure is the one to which the parallel start relaxed. The list leaves out further states, from 0.0 up.", "Band gap (r²SCAN+D3): 5.01 eV, direct. That is in the zone of the magnetic cell, which is twice as large as the crystal's primitive cell and folds its bands."]}, "run_times": {"this_calculation": ["r²SCAN+D3 single point, 4 runs (18 atoms, spin-polarised): from 27 s (32 k-points, light settings) to 2.0 min (48 k-points) on 4 vCPUs, summing to 3.5 min.", "r²SCAN+D3 single point, 9 runs (spin-polarised): from 10 s (36 atoms, 16 k-points, light settings) to 2.0 min (36 atoms, 96 k-points) on 16 vCPUs, summing to 6.4 min.", "r²SCAN+D3 relaxation (18 atoms, 48 k-points, spin-polarised, 8 steps): 1.7 min on 16 vCPUs (Intel Xeon).", "r²SCAN+D3 single point with band energies, 2 runs (36 atoms, 96 k-points, spin-polarised): 2.2 min (bands at 27 k-points) and 3.1 min (bands at 66 k-points) on 16 vCPUs.", "s-dftd3, D3 dispersion energies at several volumes (18 atoms): 1 s on 4 vCPUs (Intel Xeon).", "Together these used 3.8 vCPU-hours."]}}